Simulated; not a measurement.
{"formula": "Sb8Se3S9", "space_group": "P-1", "property": "point defect", "of": {"defect": "Se vacancy", "site": ["Se", "2i", 0.2711, 0.3048, 0.2863]}, "method": {"name": "r²SCAN+rVV10 supercell at one k-point, searched from several starting structures in PBEsol, corrected for its size, and set against HSE06's band edges", "program": "VASP 6.6.1, with our DFT code for the band edges and the permittivity, and pydefect 0.10.1 for the correction", "known_error": "Seven anion vacancies' levels were 0.6 eV from measured ones on average; formation energies were 0.5 eV off for Schottky and Frenkel pairs, nearly all in halides, and a like calculation of neutral oxygen vacancies was 0.8 eV off."}, "notes": ["Charges from +2 to 0 were calculated, in a supercell of 80 atoms whose images lie 12.2 Å apart. There, at one mean-value k-point, away from Γ, VASP relaxed nine defect structures with PBEsol, and then, with r²SCAN+rVV10, the best at each charge that the defect held. A relaxation stops, often at its first step in the second functional, once it is predicted to gain under 4 meV more in the first or 8 meV in the second, and that gain is counted. One that runs out of steps may have up to 50 meV left. The size correction (after Kumagai and Oba) uses a static permittivity of 12 to 106 by axis. Of three sites it is on the one that is lowest at a charge of +2, by 0.01 and 0.30 eV in PBEsol. Its other charges were started only there, and on another site its levels may differ.", "The remaining notes are on the crystal's structure and ground state.", "The gap in r²SCAN+rVV10 is typically 20 to 30% too narrow, by our tests."], "caution": "Some of these results are doubtful; see the notes after them.", "values": {"host_band_gap_eV": 1.68, "stable_charges": [2, 0], "further_charges_may_be_stable": true, "transition_levels": [{"charges": "+2/0", "above_valence_band_eV": 0.98, "below_conduction_band_eV": 0.7}], "formation_energy_with_fermi_level_at_valence_band_top_eV": {"+2": -0.88, "+1": 0.27, "0": 1.08}, "formation_energy_with_fermi_level_in_mid_gap_eV": 0.8, "growth_for_these_energies": {"favours_the_defect": "most", "chemical_potentials_from_elements_at_0_K_eV": {"Se": -0.48}, "in_equilibrium_with": ["elemental Sb", "solid Sb₂S₃ from the Materials Project"]}, "opposite_growth": {"chemical_potentials_from_elements_at_0_K_eV": {"Se": 0.0}, "in_equilibrium_with": ["elemental Se"], "adds_to_formation_energy_eV": 0.48}, "capture_of_a_carrier": {"charge_before": 1, "captures": "electron", "zero_phonon_line_eV": 0.87, "relaxation_energy_eV": 0.62, "mean_phonon_energy_meV": 14, "huang_rhys_factor": 44.9, "classical_barrier_to_nonradiative_capture_eV": 0.03, "emission_peak_if_radiative_eV": null, "emission_width_at_300_K_eV": null}}, "structure": {"cell": {"a": 7.746, "b": 11.295, "c": 12.222, "alpha": 90.31, "beta": 108.35, "gamma": 90}, "sites": [["Sb", "2i", 0.0511, 0.4671, 0.3536], ["Sb", "2i", 0.113, 0.3342, 0.9701], ["Sb", "2i", 0.1396, 0.8228, 0.5312], ["Sb", "2i", 0.2049, 0.96, 0.1508], ["Sb", "2i", 0.3083, 0.0334, 0.8532], ["Sb", "2i", 0.3606, 0.168, 0.473], ["Sb", "2i", 0.3928, 0.6721, 0.0293], ["Sb", "2i", 0.4448, 0.5336, 0.6462], ["Se", "2i", 0.0186, 0.1958, 0.7832], ["Se", "2i", 0.0961, 0.8691, 0.944], ["Se", "2i", 0.2711, 0.3048, 0.2863], ["S", "2i", 0.0633, 0.0613, 0.3783], ["S", "2i", 0.1461, 0.3757, 0.5458], ["S", "2i", 0.187, 0.5591, 0.1204], ["S", "2i", 0.2284, 0.6893, 0.7044], ["S", "2i", 0.3143, 0.4431, 0.8739], ["S", "2i", 0.3492, 0.6203, 0.4515], ["S", "2i", 0.3983, 0.1231, 0.0468], ["S", "2i", 0.4345, 0.9414, 0.6212], ["S", "2i", 0.4776, 0.8063, 0.2051]], "relaxed_in": "r²SCAN+rVV10", "starting_structure": "an ordered model of a disordered alloy, made by putting other elements into a structure from the Materials Project or the Crystallography Open Database and relaxing it with the learned potential PET-OMat"}, "ground_state": {"method": "r²SCAN+rVV10", "program": "our DFT code", "energy_above_hull_meV_per_atom": 4, "magnetic_order": "none"}, "notes_on_the_results": {"notes": ["Aligned by the mean electrostatic potential, HSE06's valence-band top lies 0.23 eV below r²SCAN+rVV10's, and its conduction-band bottom 0.16 eV above r²SCAN+rVV10's, whose gap is 1.29 eV with the supercell's settings. These values leave out spin–orbit coupling, which narrows the ground state's gap by 0.04 eV. Unless it is said below, a deep level stays put while those edges move, so its depth changes by that edge's shift.", "The level (+2/0) takes more than one electron at once (negative U), and there the charge +1 lies 0.17 eV higher.", "At a charge of +2, its 3 nearest Sb (at first 2.67 to 2.79 Å away) move by 0.2 to 0.5 Å outwards. At a charge of 0, its 3 nearest Sb (at first 2.67 to 2.79 Å away) move by up to 0.5 Å outwards and 0.3 Å inwards.", "These energies put the crystal 4 meV per atom above its competing phases of other formulas, which is within the functional's error, so it is taken as level with them, which narrows the chemical potentials' range or fixes them.", "At a charge of +1 the defect can capture an electron from the conduction-band bottom, which frees 0.87 eV. The atoms then move, by 7.8 amu^½ Å in mass-weighted distance, and give 0.62 eV to phonons, so the emission peaks at 0.25 eV. Of that relaxation, 0.10 eV is the correction for the cell's size, mostly for the ions' polarisation beyond it. The motion and its forces are only those within the cell. By the forces that set off that motion, the phonons' mean energy is 14 meV, and so the Huang–Rhys factor is 45. That makes the band 0.22 eV wide at half its height in the cold, and 0.43 eV at 300 K. The two states' parabolas cross 0.03 eV up, which is the classical barrier to capture without light. Any error in HSE06's gap passes into these energies. This capture is at the level (+1/0), 0.81 eV above the valence-band top and 0.87 eV below the conduction-band bottom. That isn't among the levels above, since the state at a charge of +1 misses being stable by 0.17 eV where it comes nearest. In that state, with one unpaired electron and 59% of the atoms' spin on one Sb, its 3 nearest Sb (at first 2.67 to 2.79 Å away) move by up to 0.5 Å outwards and 0.3 Å inwards. Stiff modes rule the phonons' mean energy, so the Huang–Rhys factor is a lower bound. By these energies so much of what the capture frees goes to phonons that it would hardly give light, so its peak and width are only for information. In our tests in GaN, this method's emission peaks were 0.15 to 0.9 eV too low.", "No run was made at a negative charge, since the search stops where PBEsol shows no level of the defect's own for more electrons, so such a state isn't ruled out.", "With the Fermi level at the conduction-band bottom, S on Se's site and a distant vacancy of S together cost 0.6 eV less, so there this vacancy may turn into such a pair. A separate search, for the crystal's doping limits, found this defect lower, with a formation energy at the valence-band top of 3.41 eV at a charge of −2, though perhaps on another site. So a stable charge or a level may be missing or wrong here.", "With the Fermi level less than 0.44 eV above the valence-band top its energy is below zero, so it would form until it had pushed the Fermi level back."]}, "run_times": {"this_property": ["Our DFT code, r²SCAN single point, 2 runs (40 atoms): 12 s (12 k-points) and 31 s (45 k-points) on 16 vCPUs (AMD EPYC).", "Our DFT code, r²SCAN single point with band energies, 6 runs (40 atoms): from 18 s (12 k-points, bands at 15 k-points) to 62 s (12 k-points, bands at 69 k-points) on 16 vCPUs (AMD EPYC), summing to 3.8 min.", "Our DFT code, HSE06 single point with band energies (40 atoms, 6 k-points, bands at 5 k-points): 7.8 min on 32 vCPUs (AMD EPYC).", "Our DFT code, r²SCAN DFPT Γ-point phonons, permittivity and Born charges with their ground state (40 atoms, 24 k-points, further k-points of its own for the field's response): 13 min on 16 vCPUs (AMD EPYC).", "Our DFT code, r²SCAN DFPT Γ-point phonons with their ground state (40 atoms, 90 k-points): 33 min on 16 vCPUs (AMD EPYC).", "pydefect, finite-size charge corrections, 15 runs: 2 to 8 s each on 4 vCPUs (AMD EPYC), summing to 60 s.", "Its runs, timed or not, include those on the perfect crystal, and any on an element, but not those behind its hull of competing phases."]}}